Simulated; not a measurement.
{"formula": "Al2O3", "crystal": "Al2O3", "space_group": "R-3c", "property": "how much a point defect lowers the lattice thermal conductivity", "of": {"defect": "Ga on Al's site", "site": "12c (0, 0, 0.1482)", "charge": 0, "unpaired_electrons": 0, "guest's_distance_from_that_site_in_r²SCAN_Å": 0.06, "masses_amu": {"Ga": 69.7, "Al": 27.0}, "1e20_per_cm3_as_percent_of_the_atoms": 0.085}, "series": ["Defects on Al's site in Al2O3, at a charge of 0, as scatterers of heat", "Ga on Al's site in Al2O3, at each charge, as a scatterer of heat", "Ga on Al's site in different crystals, at a charge of 0, as a scatterer of heat"], "method": {"programs": "VASP 6.6.1 for the forces, phono3py 4.13 for three-phonon scattering and the Boltzmann equation, FourPhonon 1.3 for four-phonon scattering, and our own scripts for the sum over the three lowest branches, isotope scattering (by Tamura's formula), relaxations, force constants and T-matrix", "steps": ["The defect's spin and starting structure were taken from a separate search of ours in VASP, among several structures.", "It was relaxed in r²SCAN in supercells of 80 and 160 sites, and from r²SCAN's structure in HSE06 and in PBEsol in 80, each at that method's own lattice constants. Its distances and stretching constants are given for the large supercell in r²SCAN, and for the small one in the other two.", "In each of those, force constants were calculated for the guest and its first neighbours, and for any far-moved or spin-bearing atoms and their neighbours, by moves of ±0.02 Å, with symmetry used for equivalent atoms. In r²SCAN's small supercell that was done for the nearest 11 atoms, out to about the second neighbours, and every method takes the outer ones' part from there. HSE06 and PBEsol take the change from the small supercell to the large one from r²SCAN. Further out, to about 8 Å, the change in the force constants comes from the defect's strain and the pure crystal's third-order constants.", "Each phonon's rate of scattering is the T-matrix's, which holds to all orders for one defect in an endless crystal (after Mingo and others, 2010). It's averaged over the defect's orientations, multiplied by the concentration, and added to the phonon's other rates. A rate that is given for a frequency is a weighted mean over the phonons within about 12% of it, each scaled to it as the fourth power (or within about 20% and as the square, for the pure crystal's). So near a sharp resonance it can be far from the rate at that very frequency. Mass and bonds interfere, so their separate parts don't add up to the whole. A resonance here is a frequency at which one scattering channel's phase shift rises through an odd multiple of π/2, where that channel scatters as strongly as it can. It may be sharp or very broad, and is counted only if the shift goes on by at least 0.1π before it falls back. The shifts are found with the crystal's spectrum smoothed over about 0.2% of its highest frequency, so a resonance that needs a sharper feature of that spectrum, such as a flat band's edge, isn't counted. In 200 tests on coarser grids of frequencies and wavevectors, 96% gave the same result within 3%. In the others the lowest resonance moved by up to 60%, or was found on only one grid.", "The pure crystal was relaxed in each method, at 0 K and with no thermal expansion. HSE06's was relaxed in r²SCAN with the hybrid's change in the forces and stress added, as found in a supercell of 80 atoms.", "Its harmonic force constants come from moving each atom by ±0.02 Å, in r²SCAN in a supercell of 160 atoms. HSE06's and PBEsol's are those, plus the method's own difference from r²SCAN in 80 atoms. Each supercell has one k-point, away from Γ, and a cutoff of 420 eV. The dipoles' long-range part has VASP's Born charges in PBEsol, and the electronic permittivity in r²SCAN from our DFT code. It's multiplied by 1.01 in HSE06 and 0.92 in PBEsol, as fitted to their distant force constants.", "Its third- and fourth-order constants were fitted to the forces in small, randomly shaken supercells, in r²SCAN and in PBEsol. HSE06 has no fit of its own. It takes r²SCAN's, with the third order multiplied by 0.99, the ratio of the two methods' cubic forces in one shaken supercell.", "The conductivity is the lattice's alone, with three-phonon, four-phonon and natural isotope scattering, and is a mean over directions unless one is named. Relaxation times were summed over a mesh of 2,535 wavevectors, except in the three lowest branches, which our own script summed over 6,000 distinct ones that crowd towards Γ. There the three- and four-phonon rates are interpolated, with the three-phonon ones near Γ calculated on meshes two and four times as fine. For longer waves than were calculated, both are taken to fall as the square of the frequency. What the full solution of the Boltzmann equation adds to the relaxation times' result was taken from a mesh of 441 wavevectors, and the tunnelling between branches was added."], "known_error": "This method missed our pass mark against measurements at 300 K. For 11 impurities that give few free carriers, r²SCAN's added thermal resistivity is typically off by a factor of 1.6, either way, where the mark was 1.5. The worst three are off by 2.5 to 3, and the conductivity itself typically by 22%. Of 21 pairs of their samples that differ clearly, 15 are in the right order. A twelfth impurity gave no result. No oxide is in that check. The change in the force constants is cut off beyond the nearest atoms, in every method alike. Against r²SCAN's own forces for a frozen sound wave, on ten dopants, that put the bonds' part of the scattering off by about 10% in the middle of the acoustic band, and by a typical factor of 1.5 (2.7 at worst) at the lowest frequencies tested, either way. Against published calculations of 12 defects, r²SCAN's added resistivity is within 40% for nine. For three shallow dopants it's about two to four times smaller than theirs, which we haven't explained."}, "results": {"r²SCAN": {"mean_conductivity_at_300_K_W_per_m_K": {"pure": 38.8, "1e17 per cm³": 38.8, "1e18 per cm³": 38.8, "1e19 per cm³": 38.0, "1e20 per cm³": 33.3, "1e21 per cm³": 21.3}, "defects_per_cm3_that_lower_it_by": {"a tenth": 6.1e+19, "half": "over 1e21"}, "with_1e20_defects_per_cm3": {"fall_at_300_K_percent": 14, "added_thermal_resistivity_at_300_K_m_K_per_kW": 4.3, "conductivity_at_300_K_with_part_of_the_scattering_W_per_m_K": {"the change of mass alone": 33.9, "the change of the bonds alone": 38.3}, "other_conductivities_W_per_m_K": {"across c, at 300 K": {"pure": 38.9, "with_defects": 33.6}, "along c, at 300 K": {"pure": 38.7, "with_defects": 32.7}, "at 200 K": {"pure": 76.0, "with_defects": 58.3}, "at 400 K": {"pure": 26.5, "with_defects": 23.9}, "at 600 K": {"pure": 16.7, "with_defects": 15.7}, "with boundaries that limit free paths to 20 nm, at 300 K": {"pure": 13.3, "with_defects": 12.1}, "with boundaries that limit free paths to 100 nm, at 300 K": {"pure": 22.5, "with_defects": 19.2}, "with boundaries that limit free paths to 1000 nm, at 300 K": {"pure": 32.2, "with_defects": 27.0}}, "below_which_half_of_the_heat_is_carried_by_relaxation_times_at_300_K": {"frequency_THz": {"pure": 5.1}, "free_path_nm": {"pure": 53}}, "mean_scattering_rates_of_phonons_at_300_K_per_ns": {"2 THz": {"by_the_defects": 0.23, "by_their_mass_alone": 0.21, "by_their_bonds_alone": 0.013, "in_the_pure_crystal": 33}, "3 THz": {"by_the_defects": 1.6, "by_their_mass_alone": 1.4, "by_their_bonds_alone": 0.071, "in_the_pure_crystal": 75}, "4 THz": {"by_the_defects": 8.9, "by_their_mass_alone": 6.7, "by_their_bonds_alone": 0.26, "in_the_pure_crystal": 130}, "6 THz": {"by_the_defects": 170, "by_their_mass_alone": 120, "by_their_bonds_alone": 2.1, "in_the_pure_crystal": 260}, "8 THz": {"by_the_defects": 87, "by_their_mass_alone": 87, "by_their_bonds_alone": 9.6, "in_the_pure_crystal": 360}, "12 THz": {"by_the_defects": 50, "by_their_mass_alone": 39, "by_their_bonds_alone": 18, "in_the_pure_crystal": 350}}}, "lowest_resonance": {"frequency_THz": 6.0}, "the_guest's_neighbours": [{"to": "3 O", "distance_Å": 1.9, "stretching_constant_eV_per_Å2": 9.1}, {"to": "3 O", "distance_Å": 2.05, "stretching_constant_eV_per_Å2": 2.3}], "Al's_neighbours_in_the_pure_crystal": [{"to": "3 O", "distance_Å": 1.85, "stretching_constant_eV_per_Å2": 6.7}, {"to": "3 O", "distance_Å": 1.97, "stretching_constant_eV_per_Å2": 1.5}], "principal_stiffnesses_against_moving_that_atom_alone_eV_per_Å2": {"Ga": [18.7, 24.0, 24.0], "Al in the pure crystal": [20.3, 23.0, 23.0]}}, "HSE06": {"mean_conductivity_at_300_K_W_per_m_K": {"pure": 36.7, "1e17 per cm³": 36.7, "1e18 per cm³": 36.6, "1e19 per cm³": 35.9, "1e20 per cm³": 31.6, "1e21 per cm³": 20.5}, "defects_per_cm3_that_lower_it_by": {"a tenth": 6.5e+19, "half": "over 1e21"}, "with_1e20_defects_per_cm3": {"fall_at_300_K_percent": 14, "added_thermal_resistivity_at_300_K_m_K_per_kW": 4.3, "conductivity_at_300_K_with_part_of_the_scattering_W_per_m_K": {"the change of mass alone": 32.2, "the change of the bonds alone": 36.3}, "other_conductivities_W_per_m_K": {"across c, at 300 K": {"pure": 36.7, "with_defects": 31.9}, "along c, at 300 K": {"pure": 36.6, "with_defects": 31.1}, "at 200 K": {"pure": 71.3, "with_defects": 55.2}, "at 400 K": {"pure": 25.2, "with_defects": 22.7}, "at 600 K": {"pure": 15.9, "with_defects": 15.0}, "with boundaries that limit free paths to 20 nm, at 300 K": {"pure": 12.9, "with_defects": 11.7}, "with boundaries that limit free paths to 100 nm, at 300 K": {"pure": 21.5, "with_defects": 18.4}, "with boundaries that limit free paths to 1000 nm, at 300 K": {"pure": 30.5, "with_defects": 25.8}}, "below_which_half_of_the_heat_is_carried_by_relaxation_times_at_300_K": {"frequency_THz": {"pure": 5.1}, "free_path_nm": {"pure": 51}}, "mean_scattering_rates_of_phonons_at_300_K_per_ns": {"2 THz": {"by_the_defects": 0.24, "by_their_mass_alone": 0.21, "by_their_bonds_alone": 0.013, "in_the_pure_crystal": 35}, "3 THz": {"by_the_defects": 1.7, "by_their_mass_alone": 1.4, "by_their_bonds_alone": 0.076, "in_the_pure_crystal": 80}, "4 THz": {"by_the_defects": 9.8, "by_their_mass_alone": 7.1, "by_their_bonds_alone": 0.28, "in_the_pure_crystal": 140}, "6 THz": {"by_the_defects": 180, "by_their_mass_alone": 130, "by_their_bonds_alone": 2.4, "in_the_pure_crystal": 280}, "8 THz": {"by_the_defects": 83, "by_their_mass_alone": 83, "by_their_bonds_alone": 11, "in_the_pure_crystal": 380}, "12 THz": {"by_the_defects": 48, "by_their_mass_alone": 37, "by_their_bonds_alone": 18, "in_the_pure_crystal": 380}}}, "lowest_resonance": {"frequency_THz": 5.9}, "the_guest's_neighbours": [{"to": "3 O", "distance_Å": 1.89, "stretching_constant_eV_per_Å2": 8.7}, {"to": "3 O", "distance_Å": 2.05, "stretching_constant_eV_per_Å2": 1.9}], "Al's_neighbours_in_the_pure_crystal": [{"to": "3 O", "distance_Å": 1.85, "stretching_constant_eV_per_Å2": 6.4}, {"to": "3 O", "distance_Å": 1.97, "stretching_constant_eV_per_Å2": 1.4}], "principal_stiffnesses_against_moving_that_atom_alone_eV_per_Å2": {"Ga": [18.1, 23.4, 23.4], "Al in the pure crystal": [19.9, 22.7, 22.7]}}, "PBEsol": {"mean_conductivity_at_300_K_W_per_m_K": {"pure": 35.9, "1e17 per cm³": 35.9, "1e18 per cm³": 35.8, "1e19 per cm³": 35.2, "1e20 per cm³": 30.8, "1e21 per cm³": 19.8}, "defects_per_cm3_that_lower_it_by": {"a tenth": 6.2e+19, "half": "over 1e21"}, "with_1e20_defects_per_cm3": {"fall_at_300_K_percent": 14, "added_thermal_resistivity_at_300_K_m_K_per_kW": 4.6, "conductivity_at_300_K_with_part_of_the_scattering_W_per_m_K": {"the change of mass alone": 31.5, "the change of the bonds alone": 35.5}, "other_conductivities_W_per_m_K": {"across c, at 300 K": {"pure": 36.1, "with_defects": 31.3}, "along c, at 300 K": {"pure": 35.5, "with_defects": 30.0}, "at 200 K": {"pure": 69.5, "with_defects": 53.5}, "at 400 K": {"pure": 24.7, "with_defects": 22.2}, "at 600 K": {"pure": 15.6, "with_defects": 14.6}, "with boundaries that limit free paths to 20 nm, at 300 K": {"pure": 12.7, "with_defects": 11.5}, "with boundaries that limit free paths to 100 nm, at 300 K": {"pure": 21.2, "with_defects": 18.1}, "with boundaries that limit free paths to 1000 nm, at 300 K": {"pure": 29.9, "with_defects": 25.2}}, "below_which_half_of_the_heat_is_carried_by_relaxation_times_at_300_K": {"frequency_THz": {"pure": 5.0}, "free_path_nm": {"pure": 49}}, "mean_scattering_rates_of_phonons_at_300_K_per_ns": {"2 THz": {"by_the_defects": 0.27, "by_their_mass_alone": 0.24, "by_their_bonds_alone": 0.015, "in_the_pure_crystal": 36}, "3 THz": {"by_the_defects": 2.0, "by_their_mass_alone": 1.6, "by_their_bonds_alone": 0.087, "in_the_pure_crystal": 81}, "4 THz": {"by_the_defects": 12, "by_their_mass_alone": 8.2, "by_their_bonds_alone": 0.33, "in_the_pure_crystal": 140}, "6 THz": {"by_the_defects": 170, "by_their_mass_alone": 130, "by_their_bonds_alone": 3.0, "in_the_pure_crystal": 280}, "8 THz": {"by_the_defects": 78, "by_their_mass_alone": 77, "by_their_bonds_alone": 13, "in_the_pure_crystal": 360}, "12 THz": {"by_the_defects": 45, "by_their_mass_alone": 35, "by_their_bonds_alone": 19, "in_the_pure_crystal": 380}}}, "lowest_resonance": {"frequency_THz": 5.7}, "the_guest's_neighbours": [{"to": "3 O", "distance_Å": 1.9, "stretching_constant_eV_per_Å2": 8.3}, {"to": "3 O", "distance_Å": 2.06, "stretching_constant_eV_per_Å2": 1.9}], "Al's_neighbours_in_the_pure_crystal": [{"to": "3 O", "distance_Å": 1.86, "stretching_constant_eV_per_Å2": 6.4}, {"to": "3 O", "distance_Å": 1.97, "stretching_constant_eV_per_Å2": 1.6}], "principal_stiffnesses_against_moving_that_atom_alone_eV_per_Å2": {"Ga": [16.9, 22.0, 22.0], "Al in the pure crystal": [19.0, 21.7, 21.7]}}}, "agreement": "At 300 K, 1e20 of these defects per cm³ lower the mean conductivity by 14% in r²SCAN, 14% in HSE06 and 14% in PBEsol. So the methods agree closely on the added resistivity, whose largest value is 1.07 times the smallest. Beside that of the Al that it replaces, the guest's mean stiffness is 1% higher in r²SCAN, the same in HSE06 and 2% lower in PBEsol. In every method the change of mass alone scatters more than that of the bonds. The lowest resonance is at 6.0 THz in r²SCAN, 5.9 THz in HSE06 and 5.7 THz in PBEsol.", "structure": {"host": {"cell_in_Å": {"r²SCAN": {"a": 4.754, "c": 12.98}, "HSE06": {"a": 4.751, "c": 12.973}, "PBEsol": {"a": 4.773, "c": 13.008}}, "sites_in_r²SCAN": [["Al", "12c", 0.0, 0.0, 0.1482], ["O", "18e", 0.3063, 0.0, 0.25]], "starting_structure": "a measured one from the Crystallography Open Database"}, "the_guest's_place_in_r²SCAN_as_fractions_of_the_cell": [0.0, 0.0, 0.144], "nearby_atoms_in_r²SCAN_in_Å_from_the_guest_with_x_along_a_and_y_in_the_plane_of_a_and_b": [["Ga", 0.0, 0.0, 0.0], ["O", 0.96, 1.43, -0.8], ["O", -1.72, 0.11, -0.8], ["O", 0.76, -1.54, -0.8], ["O", 1.49, 0.02, 1.41], ["O", -0.76, 1.28, 1.41], ["O", -0.73, -1.29, 1.41], ["Al", 0.0, 0.0, 2.69], ["Al", -2.39, 1.38, 0.54], ["Al", 0.0, -2.76, 0.54], ["Al", 2.39, 1.38, 0.54]]}, "notes": {"on all the methods": ["These values are for this defect alone, spread at random, with no clusters or precipitates. The higher concentrations may be far more than the crystal can dissolve.", "Spin–orbit coupling is left out.", "In r²SCAN, the added resistivity at 1e20 per cm³ changes by 0.3% without the finest mesh of wavevectors, by relaxation times, and by 0.6% if the second neighbours' own force constants come from the strain alone.", "One of the pure crystal's shear moduli can be found from its long waves in two ways, which elasticity requires to agree. As speeds of sound, they differ by 7% in r²SCAN, probably from errors in the supercell's most distant force constants. ", "The pure crystal's own force constants and scattering rates were calculated once beforehand, in 304 core-hours, which the runs below leave out."]}, "run_times": ["r²SCAN relaxation in VASP, 2 runs (80 to 160 atoms): 612 to 1,343 s each on 16 vCPUs (AMD EPYC, Intel Xeon).", "r²SCAN force constants in VASP, 3 runs (80 to 160 atoms): 881 to 1,448 s each on 16 vCPUs (AMD EPYC, Intel Xeon).", "the change in the force constants, and the supercell's stability, 4 runs: 1 to 2 s each on 4 vCPUs (AMD EPYC).", "the T-matrix, and the Boltzmann equation in phono3py, 3 runs: 220 to 252 s each on 16 vCPUs (AMD EPYC, Intel Xeon).", "the scattering's phase shifts, for any resonances, 3 runs: 78 to 91 s each on 16 vCPUs (AMD EPYC).", "HSE06 relaxation in VASP (80 atoms): 514 s on 16 vCPUs (Intel Xeon).", "HSE06 force constants in VASP (80 atoms): 4,142 s on 16 vCPUs (Intel Xeon).", "PBEsol relaxation in VASP (80 atoms): 96 s on 16 vCPUs (AMD EPYC).", "PBEsol force constants in VASP (80 atoms): 360 s on 16 vCPUs (Intel Xeon)."]}